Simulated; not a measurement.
{"series": "The residual resistivity of W2N (fcc metal with ordered N in half of its octahedral holes) with Si on sites of W", "what_changes": "their number", "about": "These values are gathered from the members' own records, and the series may have further members that aren't given here. A pair of members is compared in the methods that have both. The methods disagree on it if two put it in opposite orders, each by more than any stated margin, and it's otherwise too close to tell if one is within that margin. Signs are counted likewise. A percentage is null where the mean size is within the margin. Agreement between methods doesn't show that they're right.", "quantities": [{"quantity": "the residual resistivity, in µΩ·cm", "methods_and_checks": ["The Kubo–Greenwood formula on plane-wave DFT in VASP, with our own extrapolation from an added scattering rate η to none, in three random supercells of about 200 sites, with their atoms at rest after relaxations by a learned potential and then PBEsol. The cells' scatter leaves a value unsure by several per cent or more, in all the methods alike, so close members' order is unsure. We didn't calculate whether a crystal would hold so much disorder. We compared about 680 of our results with about 3 defects for each 100 sites, in PBEsol, with the dilute limit by another method and program, which they needn't match exactly. In hosts with ample carriers, about 530 defects with no spin gave a median of 0.99 times that limit, with four fifths between 0.78 and 1.22 times, and all between 0.3 and 2.5. Another 70 weak scatterers, whose limit is under 5 µΩ·cm, gave 0.8 to 2.3 times, and 34 that were run with spin 0.2 to 1.9. In semimetals and other hosts with few carriers, 46 gave 0.1 to 3.3 times. That leaves out the cases that we call unresolved and ten whose guests lay in another place, and no larger amount was compared. The functionals share these errors, so their spread is no bound on them. This method narrowly passed its lab check on crystals. r²SCAN (or PBEsol, for three with moments) was off by a factor of 1.32 on average, where our limit for passing is 1.35, against the measured residual resistivities of 21 crystals with 2 to 26% of vacancies or solutes. It gave 0.6 to 1.3 times the measured value, but 3.5 times for one nitride whose perfect crystal is unstable. It put in the right order all ten pairs that differ only in amount, and whose measured values differ by over 20%. None had interstitials or exchanged atoms, and none was of NiAl, TiN, Ru, Mo, Rh or Ir."], "members": [{"member": "3.1 for each 100 of all its sites, which is 5% of its W sites", "note": "In our other runs this crystal has imaginary harmonic phonons in PBEsol, though those hadn't converged with their meshes, and the perfect supercell's atoms moved little here. In the relaxation up to 5 of a cell's atoms on sites moved by over 0.6 Å, so many of its defects may have changed their form, and the name says only how they began.", "r²SCAN": 75.9, "PBEsol": 74.2, "LDA": 74.1}, {"member": "6.2 for each 100 of all its sites, which is 9% of its W sites", "note": "In our other runs this crystal has imaginary harmonic phonons in PBEsol, though those hadn't converged with their meshes, and the perfect supercell's atoms moved little here. In the relaxation up to 9 of a cell's atoms on sites moved by over 0.6 Å, so many of its defects may have changed their form, and the name says only how they began.", "r²SCAN": 118.0, "PBEsol": 113.0, "LDA": 113.0}, {"member": "12.0 for each 100 of all its sites, which is 18% of its W sites", "note": "In our other runs this crystal has imaginary harmonic phonons in PBEsol, though those hadn't converged with their meshes, and the perfect supercell's atoms moved little here. In the relaxation up to 18 of a cell's atoms on sites moved by over 0.6 Å, so many of its defects may have changed their form, and the name says only how they began. A relaxation stopped early, with forces of up to 0.39 eV/Å and pressures of up to 0.2 GPa.", "r²SCAN": 169.0, "PBEsol": 163.0, "LDA": 162.0}], "agreement": {"margin": 2.0, "all methods": {"on_each_member's_sign": {"agree": 3, "disagree": 0}, "on_each_pair's_order": {"agree": 3, "disagree": 0}}, "PBEsol against r²SCAN": {"on_each_member's_sign": {"agree": 3, "disagree": 0}, "on_each_pair's_order": {"agree": 3, "disagree": 0}, "mean_difference": -4.23, "mean_absolute_difference_as_percent_of_the_mean_size": 3.5, "mean_absolute_difference_in_changes_between_members_as_percent_of_their_mean_size": 4.6}, "LDA against r²SCAN": {"on_each_member's_sign": {"agree": 3, "disagree": 0}, "on_each_pair's_order": {"agree": 3, "disagree": 0}, "mean_difference": -4.6, "mean_absolute_difference_as_percent_of_the_mean_size": 3.8, "mean_absolute_difference_in_changes_between_members_as_percent_of_their_mean_size": 5.6}}}]}